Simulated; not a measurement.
{"formula": "UB4", "space_group": "P4/mbm", "property": "relaxed structure and ground state", "method": {"name": "PBE", "program": "dft", "in_general": "The crystal is relaxed with density functional theory in a plane-wave PAW code, using PBE, a GGA functional, with spin. DFT starts from a learned potential's guess (PET-MAD or PET-OMat) where that lies near the starting structure, and from the starting structure too where the guess goes far. A few collinear magnetic orders are tried wherever a moment survives, and the relaxation keeps the starting symmetry unless such an order lowers it. All this is at 0 K, for perfectly ordered crystals, without zero-point energy, spin–orbit coupling, a Hubbard U or long-range dispersion forces.", "caveats": ["The moments on uranium are the spins alone, without the orbital moment, which opposes the spin and is usually as large or larger. The real moments on uranium, and their order, may be quite different, and in many such metals they vanish.", "Spin–orbit coupling, which is left out, splits the 5f bands of uranium, and DFT can miss strong correlation in them, so the real states at the Fermi level may be quite different."]}, "notes": ["The moments on uranium are the spins alone, without the orbital moment, which opposes the spin and is usually as large or larger. The real moments on uranium, and their order, may be quite different, and in many such metals they vanish.", "Uranium has no stable isotope, so this crystal is radioactive."], "values": {"volume_Å3_per_atom": 9.79, "density_g_per_cm3": 9.54, "formation_energy_eV_per_atom": -0.512, "band_gap_eV": 0.0, "magnetic_order": "antiferromagnetic", "net_spin_moment_μB_per_formula_unit": 0.0, "largest_atomic_spin_moment_μB": 0.95}, "structure": {"cell": {"a": 7.034, "c": 3.956}, "sites": [["U", "4g", 0.1898, 0.6898, 0], ["B", "4e", 0, 0, 0.2], ["B", "4h", 0.413, 0.913, 0.5], ["B", "8j", 0.0386, 0.1789, 0.5]], "relaxed_in": "PBE", "starting_structure": "a measured one from the Crystallography Open Database", "before_relaxation": {"space_group": "P4/mbm", "cell": {"a": 7.08, "c": 3.978}, "sites": [["U", "4g", 0.19, 0.69, 0], ["B", "4e", 0, 0, 0.213], ["B", "4h", 0.414, 0.914, 0.5], ["B", "8j", 0.042, 0.174, 0.5]]}}, "measured": ["Measured at an unlisted temperature: a = 7.080 Å and c = 3.978 Å (Blum and Bertaut, Acta Crystallographica, 1954; COD 1008113). The relaxed volume is 1.8% smaller. In the measured cell, the relaxed fractional coordinates put every atom within 0.06 Å of its measured place."], "notes_on_the_results": {"notes": ["Relaxed UB₄: space group P4/mbm, 20 atoms in the primitive cell, 9.79 Å³ per atom, 9.54 g/cm³", "Neighbours: U has 18 B at 2.68 to 2.97 Å and 5 U (4 at 3.62 and 1 at 3.78 Å). B1 has 5 B (1 at 1.58 and 4 at 1.75 Å) and 4 U at 2.68 Å. B2 has 3 B (2 at 1.68 and 1 at 1.73 Å) and 6 U (4 at 2.87 and 2 at 2.97 Å). B3 has 5 B (1 at 1.68, 2 at 1.75 and 2 at 1.82 Å) and 4 U (2 at 2.71 and 2 at 2.75 Å).", "Formation energy: −0.512 eV per atom, from α-U (space group Cmcm) and α-rhombohedral B (space group R-3m).", "Magnetism: antiferromagnetic, with no net moment. Spins are opposed in half of the U–U pairs at 3.62 Å and in none at 3.78 Å. The spins form alternating (110) layers, 1.2 to 1.9 Å apart. The moments within atomic spheres, whose radii are about 0.4 of each atom's shortest bond and so grow with it, are U ±0.95 and ±0.85 μB. A first search missed these moments, which only some starts reach. DFT often gives such a metal moments that the real one lacks, so these may not be real.", "This is the lowest state found from 13 collinear starts. On the structure relaxed from parallel spins, rougher runs with fewer k-points give the states these energies in meV per U, by the share of U–U pairs that are opposed: this order (half at 3.61 Å, none at 3.78 Å and none at 3.95 Å), −8.6; half at 3.61 Å, all at 3.78 Å and none at 3.95 Å, −3.8; half at 3.61 Å, all at 3.78 Å and all at 3.95 Å (0.7 μB on U), −2.7; all at 3.78 Å and none at 3.95 Å (0.8 μB on only half of the U), −2.1; all at 3.61 Å, none at 3.78 Å and all at 3.95 Å (0.6 μB on U), −0.5; no moments, 0. With each relaxed and with the full k-points, this state lies 10.6 meV per U below the state without moments. The list leaves out further states, from −1.6 up.", "Band gap (PBE): none, so it is a metal. The density of states at the Fermi level, averaged over about 0.1 eV, is 0.66 per eV per atom. Spin–orbit coupling, which is left out, splits the 5f bands of uranium, and DFT can miss strong correlation in them, so the real states at the Fermi level may be quite different."]}, "run_times": {"this_calculation": ["PBE single point, 10 runs (20 atoms): from 5 s (160 k-points, light settings) to 1.7 min (160 k-points, spin-polarised, light settings) on 4 vCPUs (Intel Xeon), summing to 6.5 min.", "PBE single point, 9 runs (spin-polarised): from 10 s (40 atoms, 96 k-points, light settings) to 2.0 min (20 atoms, 448 k-points) on 16 vCPUs (AMD EPYC), summing to 5.9 min.", "PBE relaxation, 6 runs (spin-polarised): from 29 s (20 atoms, 192 k-points, 5 steps) to 3.4 min (40 atoms, 108 k-points, 6 steps) on 16 vCPUs, summing to 9.2 min.", "PBE single point with band energies (40 atoms, 224 k-points, bands at 138 k-points, spin-polarised): 3.4 min on 16 vCPUs (Intel Xeon).", "Together these used 5.4 vCPU-hours."]}}